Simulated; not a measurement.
{"formula": "Li5Cr2O8", "space_group": "P-1", "property": "relaxed structure and formation energy", "method": {"name": "r²SCAN+U (U = 1 eV on Cr)", "program": "dft", "known_error": "On oxides and halides with a U in our tests, it missed measured formation enthalpies by 0.03 eV per atom and volumes by 1% on average. Its competing phases and elements may have used any of our builds. Put on one zero, their energies agreed within 0.13 meV per atom in nine of ten, but about one magnetic run in fifty ended in another state."}, "notes": ["A learned potential took the relaxation's first steps, and DFT finished it. No distortion of lower symmetry was looked for, except any that an order of spins or orbitals brings, so the crystal may be unstable against one.", "The hull is built from a list of measured and predicted phases of these elements, in the same method. Most of those were relaxed by a learned potential and then loosely by DFT, which in a few left the potential's cell as it was.", "The energies of the metals with a U, and of O₂, F₂ and Cl₂, each have a shift that is fitted to measured formation enthalpies.", "The states at the Fermi level are averaged over about 0.1 eV.", "A label such as Li1 counts that element's sites, in the structure's order.", "The formation energy is relative to bcc Li, Cr's fitted energy and O₂'s fitted energy.", "r²SCAN+U can choose the wrong magnetic order, or give one to a crystal that really has none."], "caution": "Some of these results are doubtful; see the notes after them.", "structure": {"cell": {"a": 5.174, "b": 5.214, "c": 7.766, "alpha": 70.68, "beta": 85.51, "gamma": 61.81}, "sites": [["Li", "1a", 0, 0, 0], ["Li", "2i", 0.2118, 0.3437, 0.1757], ["Li", "2i", 0.2472, 0.9932, 0.527], ["Cr", "2i", 0.3666, 0.3443, 0.7675], ["O", "2i", 0.1072, 0.6919, 0.6364], ["O", "2i", 0.2003, 0.2525, 0.9524], ["O", "2i", 0.3447, 0.6335, 0.1781], ["O", "2i", 0.4751, 0.078, 0.6628]], "relaxed_in": "r²SCAN+U (U = 1 eV on Cr)", "before_relaxation": {"source": "a calculated one from the Alexandria database", "space_group": "P1", "cell": {"a": 5.161, "b": 5.35, "c": 7.818, "alpha": 82.52, "beta": 71.89, "gamma": 65.5}, "sites": [["Li", "1a", 0, 0, 0], ["Li", "1a", 0.072, 0.4832, 0.9044], ["Li", "1a", 0.1892, 0.567, 0.4867], ["Li", "1a", 0.2807, 0.0295, 0.6613], ["Li", "1a", 0.7709, 0.4797, 0.2887], ["Cr", "1a", 0.4032, 0.0643, 0.2322], ["Cr", "1a", 0.6182, 0.4625, 0.7084], ["O", "1a", 0.1461, 0.2054, 0.1184], ["O", "1a", 0.2611, 0.925, 0.4211], ["O", "1a", 0.3188, 0.7268, 0.8391], ["O", "1a", 0.4294, 0.3033, 0.651], ["O", "1a", 0.4858, 0.3117, 0.2773], ["O", "1a", 0.7139, 0.8172, 0.1141], ["O", "1a", 0.8066, 0.5744, 0.5118], ["O", "1a", 0.872, 0.2842, 0.8268]]}}, "values": {"formation_energy_eV_per_atom": -2.082, "energy_above_hull_meV_per_atom": 47, "band_gap_eV": 0.0, "states_at_fermi_level_per_eV_per_atom": 0.36, "unenhanced_sommerfeld_coefficient_mJ_per_K2_per_mol_of_atoms": 0.84, "density_g_per_cm3": 2.55, "volume_Å3_per_atom": 11.56, "magnetic_order": "ferromagnetic", "kind_of_order_is_decided_in_this_method": false, "net_moment_μB_per_formula_unit": 1.0, "dimensions_of_bonding": 3, "is_polar": false, "nearest_neighbours_Å": {"Cr–O": 1.65, "Li–O": 1.92}, "neighbours": {"Li1": "4 O (2 at 1.96 and 2 at 2.04 Å) [LiO₄ square]", "Li2": "5 O at 1.94 to 2.16 Å [LiO₅ trigonal bipyramid]", "Li3": "4 O (1 at 1.92, 2 at 1.95 and 1 at 1.98 Å) [LiO₄, with angles of 94 to 124°]", "Cr": "4 O at 1.65 to 1.69 Å [CrO₄ tetrahedron, angles 104 to 112°]", "O1, O2 and O4": "1 Cr at 1.67 to 1.69 Å and 3 Li at 1.92 to 2.16 Å", "O3": "1 Cr at 1.65 Å and 2 Li at 1.94 and 2.04 Å"}, "shortest_distances_of_other_pairs_Å": {"Li–Li": 2.59, "Li–Cr": 2.73, "Cr–Cr": 3.92}, "lowest_mixture_of_other_formulas": [{"formula": "Li3CrO4", "space_group": "Pmn2_1", "share_of_atoms": 0.533, "formation_energy_eV_per_atom": -2.174, "structure_is_from": "the Materials Project"}, {"formula": "Li2CrO4", "space_group": "R-3", "share_of_atoms": 0.467, "formation_energy_eV_per_atom": -2.08, "structure_is_from": "the Materials Project"}], "energy_above_that_mixture_meV_per_atom": 47}, "notes_on_the_results": {"notes": ["The crystal's relaxation moved far from the starting structure.", "The crystal's relaxation began in space group P1 with 15 atoms in the primitive cell, and ended within 0.03 Å of the higher symmetry of space group P-1.", "Through its 4 O, Li1 shares edges with 2 Li, and corners with 2 Li (Li–O–Li 107°) and 4 Cr. Through its 5 O, Li2 shares edges with 3 Li and 1 Cr, and corners with 3 Li (Li–O–Li 105 to 136°) and 3 Cr. Through its 4 O, Li3 shares edges with 3 Li, and corners with 2 Li (Li–O–Li 105 to 136°) and 4 Cr. Through its 4 O, Cr shares an edge with 1 Li, and corners with 9 Li.", "Another structure of this formula, one from the Materials Project in space group P1, lies 22 meV per atom above the crystal.", "The magnetic order is undecided, since the lowest states are too close to rank with confidence.", "The magnetic order is in doubt, since the runs that ranked the orders may have filled the orbitals differently.", "Occupations of the d shells' natural orbitals, out of 1 for each spin, with U = 1 eV on Cr: Cr, majority 0.72, 0.44, 0.43 × 2, 0.41 and minority 0.41, 0.40 × 2, 0.37, 0.32.", "The electrons with a U may settle in several states, and this is the lowest that a search found in this cell.", "The crystal comes out as a metal with its U, which suits insulators: a U favours moments, and an order of charges or orbitals that would open a gap can be missed."]}, "run_times": {"relaxation_and_ground_state": ["The learned potential PET-OMat, first guess at the structure, which DFT may not use (15 atoms): 10 s on 4 vCPUs (Intel Xeon).", "r²SCAN+U single point, 37 runs (spin-polarised): from 11 s (30 atoms, 54 k-points, light settings) to 5.1 min (15 atoms, 540 k-points) on 16 vCPUs, summing to 29 min.", "r²SCAN+U single point, 3 runs (15 atoms, light settings): from 9 s (120 k-points) to 65 s (32 k-points, spin-polarised) on 4 vCPUs, summing to 1.7 min.", "r²SCAN+U search for the lowest filling of the orbitals, 2 runs (15 atoms, 18 k-points, spin-polarised, light settings): 50 to 75 s each on 4 vCPUs (Intel Xeon).", "r²SCAN+U relaxation, 9 runs (spin-polarised): from 2.4 min (30 atoms, 60 k-points, 11 steps) to 38 min (30 atoms, 140 k-points, 28 steps) on 16 vCPUs (Intel Xeon), summing to 2.1 h.", "r²SCAN+U relaxation, 2 runs (30 atoms, 300 k-points, spin-polarised, 2 steps): 10 to 14 min each on 16 vCPUs (Intel Xeon).", "r²SCAN+U relaxation, 5 runs (30 atoms, spin-polarised): from 30 min (288 k-points, 2 steps) to 58 min (140 k-points, 11 steps) on 32 vCPUs (Intel Xeon), summing to 3.6 h.", "r²SCAN+U single point, 4 runs (30 atoms, spin-polarised): from 5.7 min (288 k-points) to 17 min (270 k-points) on 32 vCPUs (Intel Xeon), summing to 38 min.", "r²SCAN+U single point with band energies, 2 runs (15 atoms, 540 k-points, spin-polarised): 81 s (bands at 52 k-points) and 2.9 min (bands at 658 k-points) on 16 vCPUs (Intel Xeon).", "Together these used 185 vCPU-hours."]}}